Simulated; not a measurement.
{"formula": "Ba2LaSbO6", "space_group": "C2/m", "property": "band gap under pressure", "method": {"name": "r²SCAN, from cells of slightly less and more volume with the shape and atoms relaxed, at 0 K", "program": "dft", "known_error": "In our tests of r²SCAN on nine mostly stiff crystals without moments, the gap's dE/d ln V was on average 1.0 eV from the measured one and its dE/dP 7 meV per GPa, though a soft crystal's error per GPa can be many times that."}, "notes": ["The slopes leave out spin–orbit coupling, which can change them.", "The remaining notes are on the crystal's structure and ground state.", "The gap in r²SCAN is typically 20 to 30% too narrow, by our tests."], "caution": "Some of these results are doubtful; see the notes after them.", "structure": {"cell": {"a": 10.554, "b": 6.095, "c": 6.152, "beta": 125.24}, "sites": [["Ba", "4i", 0.2481, 0, 0.7441], ["La", "2a", 0, 0, 0], ["Sb", "2d", 0, 0.5, 0.5], ["O", "4i", 0.2721, 0, 0.2139], ["O", "8j", 0.0312, 0.2689, 0.3045]], "relaxed_in": "r²SCAN", "starting_structure": "a calculated one from the Materials Project"}, "values": {"gap_slope_with_pressure_meV_per_GPa": 56.5, "gap_slope_with_log_volume_eV": -7.21, "least_direct_gap_slope_with_log_volume_eV": -7.39, "hydrostatic_bulk_modulus_GPa": 128}, "ground_state": {"method": "r²SCAN", "program": "dft", "energy_above_hull_meV_per_atom": 0, "band_gap_eV": 4.79, "band_gap_with_spin_orbit_eV": 4.8, "magnetic_order": "none"}, "notes_on_the_results": {"notes": ["With 2% less and more volume (steps of 0.02 in ln V), and the shape and atoms relaxed, the pressure changes by +2.66 and −2.44 GPa, which is a bulk modulus of 128 GPa. Each 1% of volume changes a by 0.34%, b by 0.36% and c by 0.27%, and the angles too.", "The r²SCAN gap changes by +143 meV when squeezed and by −145 meV when stretched, so dE/d ln V is −7.21 eV and dE/dP is 56.5 meV per GPa.", "The least direct gap changes by +147 meV when squeezed and by −149 meV when stretched, so its dE/d ln V is −7.39 eV and its dE/dP is 57.9 meV per GPa.", "Its elastic constants didn't settle whether the structure is mechanically stable, and these results are for it with its symmetry kept.", "The remaining notes are on the crystal's structure and ground state.", "The crystal's relaxation began in space group P2_1/c with 20 atoms in the primitive cell, and ended within 0.03 Å of the higher symmetry of space group C2/m."]}, "run_times": {"this_property": ["r²SCAN relaxation in a fixed cell, 7 runs (10 atoms, 6×6×6 k-mesh): from 8 s (1 step) to 36 s (4 steps) on 16 vCPUs (AMD EPYC), summing to 1.9 min.", "r²SCAN single point with band energies, 3 runs (10 atoms, bands at 73 k-points): from 13 s to 17 s (both of those: 60 k-points) on 4 vCPUs (AMD EPYC), summing to 46 s.", "Together these used 33 vCPU-minutes."]}}